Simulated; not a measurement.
{"formula": "CsLaZnSe3", "space_group": "Cmcm", "property": "refractive index and optical absorption", "method": {"name": "r²SCAN+rVV10 by independent particles, moved to HSE06's gap, without excitons, local fields, phonons or spin–orbit coupling", "program": "dft", "known_error": "In our tests on 54 crystals with direct gaps over 1.2 eV, it missed the refractive index measured below the gap by 3% on average, while Abbe numbers were about a quarter too high, and absorption near the edge was often only half the measured."}, "notes": ["r²SCAN+rVV10 misplaces the f levels of La, so the transitions from or to them are unreliable.", "The onsets share the error of HSE06's gap. In our tests on 150 semiconductors to which it gave 1 to 4 eV, HSE06 missed the measured gap by 0.3 eV on average, and was up to about 1 eV too narrow in ionic ones.", "The remaining notes are on the crystal's structure and ground state.", "The gap in r²SCAN+rVV10 is typically 20 to 30% too narrow, by our tests."], "caution": "Some of these results are doubtful; see the notes after them.", "values": {"refractive_index_at_long_wavelengths": 2.26, "electronic_permittivity": 5.12, "refractive_index_at_589_nm": 2.39, "refractive_index_at_589_nm_by_polarisation": {"along a": 2.44, "along b": 2.3, "along c": 2.45}, "birefringence_at_long_wavelengths": 0.12, "birefringence_at_589_nm": 0.151, "abbe_number": 13, "onset_of_direct_absorption_at_1_per_μm_eV": 3.25, "onset_above_band_gap_eV": 0.18, "onset_of_direct_absorption_at_10_per_μm_eV": 3.73, "direct_absorption_at_589_nm_per_μm": 0, "efficiency_of_an_ideal_solar_cell_0.5_μm_thick_by_direct_absorption_percent": 2.7}, "structure": {"cell": {"a": 4.309, "b": 15.659, "c": 11.445}, "sites": [["Cs", "4c", 0, 0.2603, 0.25], ["La", "4a", 0, 0, 0], ["Zn", "4c", 0, 0.5414, 0.25], ["Se", "4c", 0, 0.9464, 0.25], ["Se", "8f", 0, 0.377, 0.5695]], "relaxed_in": "r²SCAN+rVV10", "starting_structure": "a calculated one from the Open Quantum Materials Database"}, "ground_state": {"method": "r²SCAN+rVV10", "program": "dft", "energy_above_hull_meV_per_atom": 0, "magnetic_order": "none"}, "notes_on_the_results": {"notes": ["Every transition is moved up by 0.50 eV, which makes the least direct gap 3.07 eV, as in HSE06. That is also its band gap.", "The transition across r²SCAN+rVV10's least direct gap, at Γ, is weak: its Kane energy 2|p|²/m is 0.67 eV, as a mean over polarisations (2.0 along a, 0.00 along b and 0.00 along c). The first transition at that point whose mean Kane energy is 1 eV or more lies 0.12 eV higher.", "Some polarisation reaches 1 per μm at 3.21 eV, and at 3.29 eV all of them do, a spread of 0.08 eV. By axis, it is first reached at 3.29 eV along a, 3.27 eV along b and 3.21 eV along c.", "Up to 10 eV, the mean ε₂, smoothed by 0.1 eV, has peaks of 6.4 at 4.5 eV, 8.1 at 5.2 eV and 7.9 at 6.6 eV.", "Sunlight (AM1.5G) offers 1.5 mA/cm² above the band gap of 3.07 eV, of which a film 500 nm thick on a mirror, with no reflection at its front, absorbs 1.1. With only the radiative loss of a perfect absorber with that gap, a film's efficiency would be 2.7%.", "Spin–orbit coupling, which is left out, narrows the band gap by 0.09 eV, and may move the onsets by as much."]}, "run_times": {"this_property": ["HSE06 single point with band energies (12 atoms, 24 k-points, bands at 4 k-points): 29 s on 16 vCPUs (Intel Xeon).", "r²SCAN+rVV10 single point with independent-particle optics (12 atoms, 81 k-points, 171 bands, k·p interpolation between the k-points): 3.7 min on 4 vCPUs (Intel Xeon).", "r²SCAN+rVV10 single point with independent-particle optics (12 atoms, 81 k-points, 1 k-point for the optics, 52 empty bands): 91 s on 4 vCPUs (Intel Xeon).", "Together these used 28 vCPU-minutes."]}}